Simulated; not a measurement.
{"formula": "BN", "space_group": "F-43m", "property": "point defect", "of": {"defect": "Si on B's site"}, "method": {"name": "r²SCAN supercell at one k-point, searched from several starting structures in PBEsol, corrected for its size, and set against HSE06's band edges, with the energies of the states that are stable or nearly so from a larger supercell of 280 atoms", "program": "VASP 6.6.1, with our DFT code for the band edges and the permittivity, and pydefect 0.10.1 for the correction", "known_error": "Twenty donors' levels were 0.15 eV from measured ones on average, but the seven deeper than 0.1 eV were 0.4 off and the worst 1.4; formation energies were 0.5 eV off for Schottky and Frenkel pairs, nearly all in halides, and a like calculation of neutral oxygen vacancies was 0.8 eV off; those tests had no larger supercell."}, "notes": ["Charges from +1 to −1 were calculated, in a supercell of 128 atoms whose images lie 10.2 Å apart. There, at one mean-value k-point, away from Γ, VASP relaxed seven defect structures with PBEsol, and then, with r²SCAN, the best at each charge that the defect held. A relaxation stops, often at its first step in the second functional, once it is predicted to gain under 4 meV more in the first or 8 meV in the second, and that gain is counted. One that runs out of steps may have up to 50 meV left. The size correction (after Kumagai and Oba) uses a static permittivity of 6.9.", "The remaining notes are on the crystal's structure and ground state.", "The measured crystal that matches it was made under high pressure, and may be only metastable at normal pressure.", "A real form can lie above another if it is made at high pressure or temperature. DFT can also misrank two forms, as r²SCAN puts rutile above anatase, and hcp Co above bcc.", "The gap in r²SCAN is typically 20 to 30% too narrow, by our tests."], "caution": "Some of these results are doubtful; see the notes after them.", "values": {"host_band_gap_eV": 5.8, "stable_charges": [1, 0], "further_charges_may_be_stable": true, "transition_levels": [{"charges": "+1/0", "above_valence_band_eV": null, "below_conduction_band_eV": null}], "formation_energy_with_fermi_level_at_valence_band_top_eV": {"+1": -0.4, "0": null}, "formation_energy_with_fermi_level_in_mid_gap_eV": 2.5, "growth_for_these_energies": {"favours_the_defect": "most", "chemical_potentials_from_elements_at_0_K_eV": {"Si": 0.0, "B": -0.4}, "in_equilibrium_with": ["elemental Si", "solid Si₃N₄ from the Materials Project"]}}, "structure": {"cell": {"a": 3.61}, "sites": [["B", "4a", 0, 0, 0], ["N", "4c", 0.25, 0.25, 0.25]], "relaxed_in": "r²SCAN", "starting_structure": "a measured one from the Crystallography Open Database"}, "ground_state": {"method": "r²SCAN", "program": "our DFT code", "energy_above_hull_meV_per_atom": 59, "magnetic_order": "none"}, "notes_on_the_results": {"notes": ["Aligned by the mean electrostatic potential, HSE06's valence-band top lies 0.70 eV below r²SCAN's, and its conduction-band bottom 0.12 eV above r²SCAN's, whose gap is 4.98 eV with the supercell's settings. Unless it is said below, a deep level stays put while those edges move, so its depth changes by that edge's shift.", "With r²SCAN, VASP also relaxed the states that are stable or nearly so in a larger supercell, of 280 atoms whose images lie 13.0 Å apart, and corrected them likewise. That changed their energies by −0.04 eV at +1. The results include those changes, while the structures and any other state's energy are the first cell's. Counting from the valence-band top, the first cell alone gave (+1/0) not settled.", "The level (+1/0) isn't settled: at a charge of 0, the search for a trapped electron found only one that has at most a quarter of its orbital on any one atom, and whose depth this method can't give. It isn't known whether the defect can turn negative.", "At a charge of +1, it has 4 N at 1.67 Å, where B had 4 N at 1.56 Å.", "These further numbers aren't settled. A state at a charge of 0 isn't counted, since a carrier might trap itself more deeply. If it is counted, then by r²SCAN's own states, at +1, 0 and −1, (+1/0) lies 0.26 eV inside the conduction band. A carrier in a wide orbital is counted from its band edge there, and moves with it from r²SCAN to HSE06. The energy of an electron in a wide orbital depends on the cell. At its one k-point, the perfect crystal's lowest empty level lies 0.73 eV above the conduction-band bottom. At a charge of 0 the search for a trapped electron found one that is bound by 0.13 eV, but only 15% of it lies on its leading atom. The distortion that traps the electron costs 0.83 eV, so that its light would peak at 4.84 eV.", "These numbers aren't settled, and are only for information. With the Fermi level at the valence-band top, the formation energy came out at 5.28 eV or less at a charge of 0. A bound isn't a run's energy, but that of the next charge with a weakly bound carrier added.", "With the Fermi level at the valence-band top, the formation energy is 12.14 eV at a charge of −1. By these runs that charge is never stable, and in a larger cell the defect may not keep it.", "N₂ is taken as no richer than at 1000 K and 1 bar, and all else is at 0 K. With the Fermi level less than 0.40 eV above the valence-band top its energy is below zero, so it would form until it had pushed the Fermi level back.", "Only the nearest neighbours are listed, so longer bonds may be left out. HSE06 often makes so wide a gap too narrow, by a few tenths of an eV or, in the widest, by over 2 eV, so levels may lie further from one edge or both than is given, and one just inside the true gap may be missed. The edges' error also passes into the formation energies of charged states, and of those with a shallow or localised carrier.", "The remaining notes are on the crystal's structure and ground state.", "The crystal lies 59 meV per atom above another structure of this formula, a measured one (COD 9008997) in space group P6_3/mmc, whose strongest bonds, judged by their lengths, form layers."]}, "run_times": {"this_property": ["Our DFT code, r²SCAN single point (2 atoms, 9×9×9 k-mesh): 5 s on 4 vCPUs (AMD EPYC).", "Our DFT code, HSE06 single point with band energies (2 atoms, 432 k-points, bands at 1 k-point): 8 s on 16 vCPUs (AMD EPYC).", "Our DFT code, r²SCAN single point with band energies (2 atoms, 11×11×11 k-mesh, bands at 4 k-points): 2 s on 4 vCPUs (Intel Xeon 6975P-C).", "Our DFT code, r²SCAN DFPT Γ-point phonons, permittivity and Born charges with their ground state (2 atoms, 9×9×9 k-mesh, 9×9×9 k-mesh for the density and further k-points of its own for the field's response): 5 s on 4 vCPUs (Intel Xeon 6975P-C).", "pydefect, finite-size charge corrections, 11 runs: 2 to 4 s each on 4 vCPUs, summing to 26 s.", "Its runs, timed or not, include those on the perfect crystal, and any on an element, but not those behind its hull of competing phases."]}}